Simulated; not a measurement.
{"formula": "NiSnS", "space_group": "P2_13", "property": "band gap", "method": {"name": "HSE06, without phonons or spin–orbit coupling, but for the values that name the coupling", "program": "dft", "known_error": "In our tests on eight compounds of Cr, Fe, Co or Ni without moments, HSE06's gap was always wider than the measured one, by 0.5 to 2.3 eV, about as much as it lay above plain r²SCAN's."}, "notes": ["HSE06's band edges were sought on its k-mesh, at points where the ground state's bands lie at or near their edges, and where its own levels pointed to a narrower gap. So a place that symmetry doesn't fix is usually taken from those bands, and is only rough.", "The change that spin–orbit coupling makes to the gap is from HSE06 made self-consistent with it.", "Coordinates of k are in the reciprocal axes of the conventional cell."], "caution": "Some of these results are doubtful; see the notes after them.", "values": {"band_gap_eV": 0.13, "gap_type": "indirect", "valence_top_at": "near k = (0.32, 0, 0.27)", "conduction_bottom_at": "near k = (0.17, 0, 0)", "least_direct_gap_eV": 0.32, "least_direct_gap_at": "near k = (0.15, 0.13, 0)", "band_gap_with_spin_orbit_eV": 0.1, "least_direct_gap_with_spin_orbit_eV": 0.3}, "structure": {"cell": {"a": 5.884}, "sites": [["Ni", "4a", 0.022, 0.022, 0.022], ["Sn", "4a", 0.375, 0.375, 0.375], ["S", "4a", 0.6267, 0.6267, 0.6267]], "relaxed_in": "r²SCAN", "starting_structure": "a calculated one, made by putting other elements into a structure from the Materials Project or the Crystallography Open Database and relaxing it with the learned potential PET-OMat"}, "ground_state": {"method": "r²SCAN", "program": "dft", "energy_above_hull_meV_per_atom": 0, "band_gap_eV": 0.0, "band_gap_with_spin_orbit_eV": 0.0, "magnetic_order": "none"}, "notes_on_the_results": {"notes": ["In so narrow a gap the coupling may have inverted the bands, which this calculation doesn't check.", "The remaining notes are on the crystal's structure and ground state.", "The ground state's bands, in r²SCAN, touch or overlap only slightly, and that functional can close a real gap."]}, "run_times": {"this_property": ["HSE06 single point with band energies, 3 runs (12 atoms, 5×5×5 k-mesh): from 46 s (bands at 18 k-points) to 54 s (bands at 6 k-points) on 16 vCPUs (AMD EPYC), summing to 2.5 min.", "HSE06 single point (12 atoms, 5×5×5 k-mesh): 16 s on 16 vCPUs (AMD EPYC).", "HSE06+SOC single point with band energies, 3 runs (12 atoms, 5×5×5 k-mesh): from 3.0 min (bands at 3 k-points) to 5.0 min (bands at 18 k-points) on 32 vCPUs (AMD EPYC), summing to 12 min.", "Together these used 7.2 vCPU-hours."]}}